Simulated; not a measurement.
{"formula": "Hf2InC", "space_group": "P6_3/mmc", "property": "relaxed structure and ground state", "method": {"name": "PBEsol", "program": "dft", "in_general": "The crystal is relaxed with density functional theory in a plane-wave PAW code, using PBEsol, a GGA functional, with spin. DFT starts from a learned potential's guess (PET-MAD or PET-OMat) where that lies near the starting structure, and from the starting structure too where the guess goes far. A few collinear magnetic orders are tried wherever a moment survives, and the relaxation keeps the starting symmetry unless such an order lowers it. All this is at 0 K, for perfectly ordered crystals, without zero-point energy, spin–orbit coupling, a Hubbard U or long-range dispersion forces."}, "structure": {"cell": {"a": 3.289, "c": 14.7}, "sites": [["Hf", "4f", "1/3", "2/3", 0.5825], ["In", "2c", "1/3", "2/3", 0.25], ["C", "2a", 0, 0, 0]], "relaxed_in": "PBEsol", "starting_structure": "a calculated one from the Materials Project", "before_relaxation": {"space_group": "P6_3/mmc", "cell": {"a": 3.31, "c": 14.773}, "sites": [["Hf", "4f", "1/3", "2/3", 0.5823], ["In", "2c", "1/3", "2/3", 0.25], ["C", "2a", 0, 0, 0]]}}, "values": {"volume_Å3_per_atom": 17.22, "density_g_per_cm3": 11.66, "formation_energy_eV_per_atom": -0.768, "band_gap_eV": 0.0, "magnetic_order": "none"}, "notes_on_the_results": {"notes": ["Relaxed Hf₂InC: space group P6_3/mmc, 8 atoms in the primitive cell, 17.22 Å³ per atom, 11.66 g/cm³", "Neighbours: Hf has 3 C at 2.25 Å, 9 Hf (3 at 3.08 and 6 at 3.29 Å) and 3 In at 3.11 Å. In has 6 Hf at 3.11 Å and 6 In at 3.29 Å [anticuboctahedron]. C has 6 Hf at 2.25 Å [CHf₆ octahedron, angles 86 to 94°].", "Formation energy: −0.768 eV per atom, from hcp Hf (space group P6_3/mmc), tetragonal In (space group I4/mmm) and graphite (space group P6_3/mmc).", "Magnetism: no moments. No lower state came from starting with parallel spins.", "Band gap (PBEsol): none, so it is a metal. The density of states at the Fermi level, averaged over about 0.1 eV, is 0.24 per eV per atom."]}, "run_times": {"this_calculation": ["PBEsol single point, 5 runs (8 atoms): from 5 s (363 k-points, spin-polarised, light settings) to 17 s (900 k-points) on 4 vCPUs, summing to 54 s.", "PBEsol relaxation (8 atoms, 363 k-points, 5 steps): 8 s on 4 vCPUs (AMD EPYC).", "PBEsol single point with band energies (8 atoms, 432 k-points, bands at 150 k-points): 26 s on 4 vCPUs (Intel Xeon).", "Together these used 5.9 vCPU-minutes."]}}